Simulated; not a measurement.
{"material": "amorphous B₄₃Al₃₂Si₂₅ oxide", "nominal_atomic_percent": {"Al": 12.19, "B": 16.38, "O": 61.9, "Si": 9.52}, "how_its_cells_were_made": "The learned potential PET-MAD-S 1.6 cooled 6 melts of about 98 atoms (starting temperature 3800 to 4300 K) at 100 to 120 K/ps, with its pressure corrected to DFT's, to 45% of their starting temperature, and then to 300 K in a few ps. VASP, in r²SCAN+rVV10 without spin, then relaxed each glass's atoms and volume at 0 K. Springs kept the hot anions from pairing. So fast a quench leaves more disorder than a real glass has, and the composition may really crystallise or unmix.", "caution": "Some of these results are doubtful; see the notes after them.", "cell": "Number 1 of 6. One cell's values scatter about the glass's.", "atoms_in_the_cell": {"Al": 12, "B": 16, "O": 60, "Si": 9}, "structure": {"method": "A learned potential's quench, last relaxed in r²SCAN+rVV10 by our DFT code.", "cubic_cell_side_angstrom": 11.371, "positions_angstrom": {"Al": [[9.3, 0.68, 2.91], [4.53, 9.78, 8.14], [4.71, 6.97, 0.66], [10.41, 8.49, 10.57], [0.55, 7.27, 4.05], [8.63, 5.38, 1.25], [8.16, 1.95, 9.81], [7.71, 4.32, 7.98], [0.2, 1.72, 7.07], [1.49, 0.86, 1.33], [9.05, 6.84, 6.66], [7.57, 8.71, 8.67]], "B": [[6.05, 6.0, 9.79], [8.57, 9.26, 1.27], [2.52, 4.96, 0.4], [7.94, 7.2, 10.37], [3.04, 9.78, 10.2], [2.85, 0.67, 7.67], [2.23, 6.96, 1.92], [1.96, 9.37, 1.16], [4.05, 0.19, 0.14], [9.13, 6.22, 3.92], [6.83, 3.31, 0.46], [0.29, 6.97, 6.63], [0.33, 10.07, 2.97], [7.12, 10.98, 9.06], [10.2, 0.8, 0.2], [4.48, 3.57, 0.84]], "O": [[5.3, 11.27, 0.63], [8.03, 6.5, 0.09], [3.13, 0.88, 0.81], [6.73, 7.33, 9.64], [2.44, 8.33, 1.86], [0.15, 0.98, 0.23], [6.67, 5.0, 9.21], [7.62, 7.92, 7.08], [3.88, 11.32, 7.51], [9.32, 0.62, 1.18], [5.94, 9.82, 2.67], [1.19, 7.23, 5.66], [11.1, 3.34, 7.4], [1.49, 6.39, 2.84], [7.92, 2.85, 11.26], [10.95, 11.18, 3.39], [7.07, 9.21, 4.93], [4.65, 3.93, 2.15], [0.57, 1.42, 5.41], [10.76, 4.72, 9.63], [7.43, 9.57, 0.5], [9.59, 0.81, 10.21], [5.13, 8.9, 6.79], [8.88, 7.97, 9.7], [3.74, 10.97, 10.28], [2.1, 9.51, 11.2], [6.33, 4.64, 3.99], [8.32, 6.15, 5.15], [8.46, 9.15, 2.64], [4.92, 8.67, 0.47], [9.77, 9.06, 0.7], [10.4, 6.43, 4.16], [10.07, 2.08, 3.59], [9.21, 5.35, 7.63], [3.34, 3.9, 0.2], [11.29, 7.05, 10.83], [1.25, 10.38, 1.87], [10.55, 0.47, 7.75], [8.41, 10.42, 8.69], [5.55, 6.42, 2.07], [0.43, 5.88, 7.47], [7.89, 0.06, 3.68], [10.84, 9.86, 9.58], [7.1, 4.31, 1.46], [1.31, 1.7, 2.82], [1.26, 4.87, 0.03], [5.03, 6.0, 10.63], [3.0, 6.22, 0.96], [6.79, 4.58, 6.55], [8.39, 2.85, 8.42], [1.83, 1.37, 7.82], [10.18, 4.93, 0.79], [6.22, 9.93, 8.87], [6.88, 0.79, 9.52], [5.87, 6.84, 5.38], [3.3, 9.02, 9.13], [5.53, 3.0, 0.17], [0.26, 8.89, 3.48], [10.49, 7.72, 6.75], [8.44, 6.03, 2.81]], "Si": [[5.88, 4.92, 2.48], [7.32, 9.94, 3.51], [10.78, 4.75, 8.03], [6.75, 5.48, 5.28], [5.88, 9.81, 1.05], [0.14, 1.44, 3.89], [10.0, 11.06, 9.0], [6.32, 8.26, 5.98], [11.17, 5.45, 11.02]]}}, "density": {"method": "The volume that VASP's r²SCAN+rVV10 gave after the learned potential's quench.", "known_error": "It was 4% from the measured density (root mean square) in 45 oxide glasses and dense films.", "caution": "Some of these results are doubtful; see the notes after them.", "g_per_cm3": 1.93, "notes_on_the_results": {"caution": ["In this cell, 11% of the volume lies over 2.2 Å from any atom, where another cell of this glass has 2%. Such holes can put the density, the conductivity and the dielectric constants far under a dense film's."]}}, "thermal_conductivity": {"method": "Calculated by the harmonic theory of Allen and Feldman, in r²SCAN+rVV10 without spin, by our plane-wave PAW DFT code. That relaxed the cell's atoms again at its volume, to 0.003 eV/Å, and found its force constants by perturbation theory, at 500 eV and Γ. They were interpolated to 4×4×4 wavevectors, with the long-ranged forces of the Born charges. A mode's diffusivity sums its couplings to the others by the heat flux, and we gave that sum's delta function a Gaussian's standard deviation of 1.7 meV, which is four spacings of the lower half of the modes. The modes have Bose–Einstein statistics, and the structure is frozen at every temperature. Anharmonicity, the long free paths of sound waves, any electrons' heat and a film's interfaces are left out.", "known_error": "It usually reads low, and it failed its check on films. For about 55 bulk oxide glasses at room temperature, it gave a median 0.8 of the measured value, and 0.65 to 1.1 for eight in ten. About a quarter of those were measured as diffusivities, which we multiplied by our own heat capacities. For 19 oxide and nitride films the median was 0.8 too, but that range was 0.5 to 1.6, and it predicted the changes between one laboratory's films no better than assuming none. In–Zn and In–Ga–Zn oxides read 0.45 to 0.75, and no oxide of Hf or Zr could be checked. Other temperatures are nearly unchecked, and the cold values can be much lower still, as Si₃N₄'s was at 100 K.", "at_300_k_w_per_m_k": 0.631, "along_x_y_and_z_at_300_k_w_per_m_k": [0.6, 0.486, 0.807], "by_temperature_w_per_m_k": {"100 K": 0.325, "150 K": 0.443, "200 K": 0.525, "250 K": 0.585, "300 K": 0.631, "400 K": 0.695, "500 K": 0.735, "600 K": 0.762}}, "dielectric_response": {"method": "Perturbation theory in r²SCAN+rVV10 by our DFT code, on a shifted 2×2×2 mesh, with the ions' part from the harmonic modes at Γ. One soft mode can dominate that part in a cell.", "known_error": "These weren't themselves checked against measurements. In 356 oxide cells both constants were a median 2% above those of a method in VASP, whose static constant erred by about 25% against measured oxides. That one was 1.6 to 1.8 times too high for five of nine films with much La or Zr, and only 0.4 to 0.6 of the four highest measured constants, those of Nb₂O₅, SrTa₂O₆, LaLuO₃ and a bismuth borate.", "electronic_dielectric_constant": 2.06, "static_dielectric_constant": 3.71, "mean_born_charges_e": {"Al": 2.64, "B": 2.05, "O": -1.53, "Si": 3.02}}, "notes_on_the_results": {"caution": ["In this cell, as last relaxed in r²SCAN+rVV10 by our DFT code, boron has only two neighbours within 2 Å at 1 of 16 sites. The learned potential's fast quench often leaves such atoms, which a real glass needn't have. In r²SCAN+rVV10, cells with them typically have a harmonic mode at 1,800 to 2,100 cm⁻¹, which cells without them lack."]}, "run_times": ["r²SCAN+rVV10 relaxation, perturbation theory with a field and Allen–Feldman sums in our DFT code (97 atoms): 663 s on 16 vCPUs (AMD EPYC)."]}